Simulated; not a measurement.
{"material": "Ia-3 Lu₂O₃(110) on Im-3m Ta(110)", "what": "A dielectric film's permittivity, and the inverse capacitance of its ideal interface, calculated in r²SCAN+rVV10", "check_against_measurements": "The interface capacitance from this method failed its check against measurements, so it is only an ideal, abrupt interface's and shouldn't be taken for a real device's. On six measured capacitors it did worse than guessing, being about 60 m²/F too low for two of amorphous Al₂O₃, for which sapphire stood in, and from 7 too low to 9 too high for the others. The permittivities were far better than guessing, but also missed the bars that were set beforehand: the static one through a few crystals with soft modes, and the electronic one narrowly.", "cell": {"method": "Both lattices are from r²SCAN+rVV10 in VASP, and the electrode is strained to fit the film. This is the pair's smallest fit, whose faces needn't be those that would grow. The learned potential PET-MAD, with D3's dispersion, relaxed 32 placings and chose the endings and how the two lie. r²SCAN+rVV10 in our DFT code then relaxed the stack to 0.01 eV/Å, within any symmetry that it nearly had, and with the electrode's last 3 Å held where that potential left it. The DFT runs have no spin. It wasn't searched for unstable modes, and nothing tests whether the two would react.", "film": {"bulk_lattice_lengths_A": [10.239, 10.239, 10.239], "atoms": 140, "thickness_between_outer_atoms_A": 24.4, "plane_at_the_interface_before_relaxing": "4 Lu and 6 O"}, "electrode": {"bulk_lattice_lengths_A": [3.294, 3.294, 3.294], "atoms": 45, "thickness_between_outer_atoms_A": 9.2, "plane_at_the_interface_before_relaxing": "9 Ta", "strain_in_the_plane": "+3.6% and +3.6%"}, "shortest_distance_across": "2.00 Å, from the electrode's Ta to the film's O"}, "definitions": "The permittivity is along the film's normal. For a film of thickness t, 1/C per area is t/(ε ε₀) plus this one interface's inverse capacitance, and a capacitor's other interface adds its own. t counts from where the film would begin if all its atoms had the density of its middle, and each Å by which that plane is moved into the film adds 11.29/ε m²/F. A negative value only means that the film acts thinner than t. The added oxide thickness is the same quantity in Å of SiO₂. The electrode's imperfect screening is included. A small part of that, the Fermi level's rise within its bands, was worked out from its levels outside the program. Here t counts from 1.17 Å above the electrode's highest atom. Our DFT code's own output counts t from the input's dielectric_boundary, midway between the two sides, and lacks that small part, so it prints another value.", "with_relaxed_ions": {"method": "r²SCAN+rVV10, on 3×3 k-points with 0.15 eV of Gaussian smearing. A charged sheet over the film draws in 3×10¹² holes per cm², and the values come from a straight line through the potential's change in the film. The ions relax in its field, at 0 K, with the film free along its normal and in shear but clamped in its plane. Constant forces cancel those that the first relaxation left. Electrons were tried first, with frozen ions, and gave no value.", "program": "Our DFT code (PAW, 500 eV)", "known_error": "The permittivity was a median of 4% from measurements at room temperature, on 39 crystals, but four of the five measured above 30 came out 18 to 110% too high. The inverse capacitance failed its check, and in trials on about 40 stacks a thicker film, a tighter relaxation or an electrode's finer k-mesh moved it by up to 0.8 m²/F, but for one that then fell into another structure.", "errors_from_the_lines_bend_and_any_leak_alone": {"permittivity": 0.01, "inverse_capacitance_m2_per_F": 0.009}, "static_permittivity": 12.4, "inverse_interface_capacitance_m2_per_F": -0.6, "added_oxide_thickness_A": -0.2}, "with_frozen_ions": {"method": "r²SCAN+rVV10, on 3×3 k-points with 0.15 eV of Gaussian smearing. A charged sheet over the film draws in 3×10¹² holes per cm², and the values come from a straight line through the potential's change in the film. The ions are frozen. Electrons were tried first, with frozen ions, and gave no value.", "program": "Our DFT code (PAW, 500 eV)", "known_error": "The permittivity was 5% too high on average, against 36 measured crystals. This inverse capacitance wasn't compared with measurements. A k-mesh twice as fine moved it by up to 0.3 m²/F on ten electrodes. VASP repeated it within 0.5 on five of the six stacks that had a value in both codes.", "errors_from_the_lines_bend_and_any_leak_alone": {"permittivity": 0.007, "inverse_capacitance_m2_per_F": 0.07}, "electronic_permittivity": 3.93, "inverse_interface_capacitance_m2_per_F": -1.4, "added_oxide_thickness_A": -0.5}, "bulk_crystal": {"method": "The dielectric response of the film's bulk crystal in r²SCAN+rVV10, along the film's normal, at 0 K and in a fixed cell", "program": "our DFT code", "known_error": "Against measurements, the electronic value was 5% too high on average (41 crystals). The static one was a median of 5% off (43), but up to 60% too high where a mode is soft, and over three times too high in rutile.", "pressure_at_this_lattice_GPa": 4.4, "static_permittivity": 11.8, "electronic_permittivity": 3.94}, "structure": {"about": "As relaxed above. The first 140 atoms are the film's.", "cell_in_the_plane_A": [[8.868, 0.0], [-2.956, 8.36]], "symbols": "O Lu O O Lu Lu O O Lu O Lu O O O Lu Lu O O O Lu O Lu O O Lu Lu O O Lu O Lu O O O Lu Lu O O O Lu O Lu O O Lu Lu O O Lu O Lu O O O Lu Lu O O O Lu O Lu O O Lu Lu O O Lu O Lu O O O Lu Lu O O O Lu O Lu O O Lu Lu O O Lu O Lu O O O Lu Lu O O O Lu O Lu O O Lu Lu O O Lu O Lu O O O Lu Lu O O O Lu O Lu O O Lu Lu O O Lu O Lu O O O Lu Lu O O O Lu Ta Ta Ta Ta Ta Ta Ta Ta Ta Ta Ta Ta Ta Ta Ta Ta Ta Ta Ta Ta Ta Ta Ta Ta Ta Ta Ta Ta Ta Ta Ta Ta Ta Ta Ta Ta Ta Ta Ta Ta Ta Ta Ta Ta Ta", "positions_A": "3.75 8.35 41.47; 7.10 4.43 41.25; -2.24 6.51 41.39; 3.45 1.58 41.25; 4.41 6.37 41.07; 1.47 2.17 41.03; -0.63 2.60 41.20; 2.26 6.09 40.87; 1.72 8.25 40.88; 5.11 4.23 40.83; 7.54 1.03 39.78; 2.09 3.44 39.52; -0.89 4.98 39.46; 0.92 0.90 39.48; -1.70 7.10 39.37; 4.21 2.88 39.45; 0.42 7.50 39.22; 4.91 7.21 39.19; 5.43 1.08 39.22; 1.27 5.44 39.11; 5.16 4.13 37.86; 1.23 2.27 37.73; 7.84 2.07 37.78; 2.48 6.45 37.59; 4.40 0.05 37.50; 7.34 4.22 37.48; 3.37 1.99 37.46; -2.01 6.38 37.28; 4.60 6.19 37.27; 0.68 4.29 37.18; 4.57 3.04 35.95; 0.42 7.36 35.84; 0.95 1.28 35.83; 5.42 0.95 35.76; 7.54 1.37 35.70; 1.64 5.54 35.67; 4.90 7.58 35.59; 6.70 3.47 35.52; 3.76 5.00 35.51; -1.71 7.49 35.43; 0.78 4.22 34.16; 4.21 0.19 34.08; 3.63 2.38 34.08; 6.58 5.99 33.92; 1.43 2.13 33.83; 4.40 6.31 33.84; 2.21 6.63 33.75; 8.11 1.88 33.61; -1.33 4.07 33.59; 2.09 0.04 33.51; 1.63 5.13 32.25; 5.04 7.62 32.16; 5.03 0.79 32.15; 3.89 5.04 32.08; 4.19 2.89 32.00; -1.71 7.08 32.00; 6.32 3.32 31.91; 1.93 2.98 31.84; -0.49 5.26 31.83; 7.16 1.22 31.75; -0.75 8.32 30.49; 4.20 6.44 30.41; 1.93 6.25 30.40; -0.49 2.26 30.25; 7.35 4.22 30.16; 4.39 0.04 30.16; 6.32 6.17 30.07; 3.90 2.19 29.93; 1.63 2.00 29.91; 6.58 0.12 29.83; -1.33 7.22 28.57; 6.33 3.17 28.48; 3.90 5.46 28.47; -0.49 5.12 28.40; 1.64 5.55 28.32; 7.54 1.35 28.32; 1.94 3.40 28.24; 0.80 7.65 28.17; 0.79 0.81 28.16; 4.20 3.31 28.08; 3.74 8.40 26.81; 7.17 4.36 26.73; -2.28 6.56 26.72; 3.62 1.81 26.57; 4.39 6.31 26.47; 1.44 2.13 26.49; -0.75 2.45 26.40; 2.20 6.06 26.25; 1.62 8.26 26.24; 5.05 4.22 26.16; 7.54 0.95 24.89; 2.08 3.44 24.82; -0.88 4.96 24.79; 0.93 0.86 24.73; -1.73 7.07 24.64; 4.20 2.91 24.64; 0.40 7.50 24.57; 4.88 7.16 24.47; 5.41 1.09 24.49; 1.25 5.40 24.40; 5.17 4.15 23.12; 1.24 2.25 23.06; 7.84 2.07 23.04; 2.48 6.44 22.90; 4.39 0.04 22.83; -1.51 4.22 22.78; 3.36 1.99 22.73; -2.02 6.37 22.57; 4.60 6.19 22.51; 0.68 4.29 22.48; 4.60 3.04 21.22; 0.42 7.33 21.17; 0.93 1.26 21.15; 5.43 0.94 21.11; 7.54 1.35 20.97; 1.67 5.54 20.99; 4.91 7.56 20.79; 6.72 3.47 20.77; 3.79 4.99 20.76; -1.71 7.48 20.74; 0.77 4.24 19.46; 4.25 0.18 19.43; 3.59 2.39 19.41; 6.64 5.98 19.19; 1.42 2.13 19.17; 4.43 6.24 18.98; 2.27 6.63 19.10; 8.11 1.87 18.91; -1.32 4.06 18.82; 2.13 0.08 18.86; 1.64 5.17 17.63; 5.18 7.48 17.28; 5.17 0.83 17.65; 3.75 4.92 17.26; 4.16 2.75 17.32; -1.57 7.13 17.41; 6.31 3.40 17.17; 1.76 2.96 17.16; -0.42 5.34 17.02; 7.14 1.07 17.16; 1.09 3.07 6.00; -0.55 3.53 8.11; 1.08 3.09 10.39; -0.50 3.61 12.74; 1.52 2.91 15.18; 0.11 5.85 6.00; -1.53 6.31 8.11; 0.11 5.83 10.41; -1.58 6.28 12.70; 0.08 5.74 14.96; 2.08 0.28 6.00; 0.44 0.74 8.11; 2.09 0.25 10.33; 0.48 0.69 12.46; 2.05 0.10 14.64; 6.68 4.00 6.00; 5.04 4.45 8.11; 6.69 4.01 10.42; 5.01 4.50 12.65; 6.49 3.86 15.20; 5.69 6.78 6.00; 4.05 7.24 8.11; 5.69 6.74 10.39; 4.00 7.21 12.62; 5.43 7.10 14.98; 7.66 1.21 6.00; 6.02 1.67 8.11; 7.67 1.22 10.32; 6.02 1.69 12.44; 7.81 1.46 14.41; 4.38 2.14 6.00; 2.74 2.60 8.11; 4.39 2.15 10.33; 2.70 2.65 12.52; 4.36 2.12 14.45; 3.39 4.93 6.00; 1.75 5.38 8.11; 3.38 4.91 10.38; 1.78 5.37 12.68; 3.47 5.02 15.06; 2.41 7.71 6.00; 0.77 8.17 8.11; 2.41 7.69 10.35; 0.78 8.11 12.57; 2.28 7.60 14.78"}, "run_times": ["structure search with the learned potential PET-MAD and D3 (185 atoms): 243 s on 16 vCPUs (Intel Xeon).", "r²SCAN+rVV10 relaxation of the stack in our DFT code (185 atoms): 1,212 s on 32 vCPUs (AMD EPYC).", "r²SCAN+rVV10 gating of the stack with frozen ions in our DFT code, 2 runs (185 atoms): 1,128 to 1,171 s each on 32 vCPUs (AMD EPYC).", "r²SCAN+rVV10 gating of the stack with relaxed ions in our DFT code (185 atoms): 4,023 s on 60 vCPUs (Intel Xeon).", "r²SCAN+rVV10 dielectric response of the bulk crystal in our DFT code (40 atoms): 186 s on 32 vCPUs (AMD EPYC)."]}